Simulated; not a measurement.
{"formula": "FrSc(SeO4)2", "space_group": "P-3", "property": "spin–orbit splittings at the band edges", "method": {"name": "r²SCAN with spin–orbit coupling", "program": "dft", "known_error": "In our tests on 11 semiconductors with no atom heavier than tellurium, r²SCAN's split-off energies were typically 5% under the measured ones (in Carrier and Wei, arXiv:cond-mat/0403409), while its gaps are usually too narrow, and its spin splittings have had only one test against measurement (Sakano et al., arXiv:1205.3005)."}, "notes": ["The bands, and so the gap, were made self-consistent with spin–orbit coupling, with no atom moved.", "The crystal has an inversion, which with time reversal keeps every level twofold, so no band's spins are split.", "The remaining notes are on the crystal's structure and ground state.", "Nearly all the compounds of Fr from which the hull is built are copies of like elements' compounds, so a missing competing phase is likelier than usual.", "The gap in r²SCAN is typically 20 to 30% too narrow, by our tests."], "structure": {"cell": {"a": 5.263, "c": 9.144}, "sites": [["Fr", "1a", 0, 0, 0], ["Sc", "1b", 0, 0, 0.5], ["Se", "2d", "1/3", "2/3", 0.304], ["O", "2d", "1/3", "2/3", 0.1271], ["O", "6g", 0.0678, 0.3486, 0.3646]], "relaxed_in": "r²SCAN", "starting_structure": "a guess, made by putting other elements into another crystal's structure, with its cell estimated from like compounds, by learned potentials and a fit to DFT's volumes"}, "values": {"r²SCAN_gap_without_the_coupling_eV": 4.83, "r²SCAN_gap_with_the_coupling_eV": 4.79, "valence_top_at": "A", "conduction_bottom_at": "M", "valence_spin_splitting_meV": 0, "valence_spin_splitting_coefficient_α_eV_Å": 0, "conduction_spin_splitting_meV": 0, "conduction_spin_splitting_coefficient_α_eV_Å": 0}, "ground_state": {"method": "r²SCAN", "program": "dft", "energy_above_hull_meV_per_atom": 0, "magnetic_order": "none"}, "notes_on_the_results": {"notes": ["Without the coupling, neither edge is a threefold level that lies clear of the other bands, so no split-off energy is given."]}, "run_times": {"this_property": ["r²SCAN+SOC single point with band energies (12 atoms, 48 k-points, with a search for the band edges over many further k-points): 3.5 min on 16 vCPUs (Intel Xeon)."]}}